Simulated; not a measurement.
{"formula": "BaMn(PO4)2", "space_group": "P-3", "property": "band gap", "method": {"name": "HSE06, without phonons or spin–orbit coupling", "program": "dft", "known_error": "In our tests on 44 magnetic insulators of 3d metals, HSE06 missed the measured gap, mostly an edge of absorption, by 0.7 eV on average, and was usually too wide."}, "notes": ["The least direct gap is taken within one spin.", "HSE06's band edges were sought on its k-mesh, at points where the ground state's bands lie at or near their edges, and where its own levels pointed to a narrower gap. So a place that symmetry doesn't fix is usually taken from those bands, and is only rough.", "Excitations within a partly filled d shell can absorb light far below this gap.", "Coordinates of k are in the reciprocal axes of the conventional cell.", "The remaining notes are on the crystal's structure and ground state.", "r²SCAN+U can choose the wrong magnetic order, or give one to a crystal that really has none."], "caution": "The crystal's structure or ground state is in some doubt; see the notes after the results.", "values": {"band_gap_eV": 3.6, "gap_type": "between opposite spins", "valence_top_at": "A", "conduction_bottom_at": "near k = (0.29, −0.07, 0.3)", "least_direct_gap_eV": 3.72, "least_direct_gap_at": "near k = (0.27, −0.13, 0.27)", "sizes_of_the_largest_moments_within_atomic_spheres_μB": {"Mn": 2.61}}, "structure": {"cell": {"a": 4.796, "c": 7.639}, "sites": [["Ba", "1a", 0, 0, 0], ["Mn", "1b", 0, 0, 0.5], ["P", "2d", "1/3", "2/3", 0.29], ["O", "2d", "1/3", "2/3", 0.0912], ["O", "6g", 0.0548, 0.3375, 0.3515]], "relaxed_in": "r²SCAN+U (U = 1.7 eV on Mn)", "starting_structure": "a calculated one from the Alexandria database"}, "ground_state": {"method": "r²SCAN+U", "program": "dft", "energy_above_hull_meV_per_atom": 0, "band_gap_eV": 2.43, "magnetic_order": "ferromagnetic", "kind_of_order_is_decided_in_this_method": false}, "notes_on_the_results": {"notes": ["The valence top is in the minority spin, and the conduction bottom in the other.", "The remaining notes are on the crystal's structure and ground state.", "The magnetic order is undecided, since the lowest states are too close to rank with confidence.", "The gap depends on the order: in r²SCAN+U and on the same k-points, another state, with opposed spins and no net moment, has a gap that is 0.06 eV wider."]}, "run_times": {"this_property": ["HSE06 single point with band energies (12 atoms, 48 k-points, bands at 5 k-points, spin-polarised): 28 s on 16 vCPUs (AMD EPYC)."]}}